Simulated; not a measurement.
{"formula": "PdPt2F9", "space_group": "C2", "property": "band gap", "method": {"name": "HSE06, without phonons or spin–orbit coupling", "program": "dft", "known_error": "In our one test on a magnet of a 4d or 5d metal HSE06's gap was about 2 eV wider than the measured one, and in 44 magnetic insulators of 3d metals it missed by 0.7 eV on average."}, "notes": ["The least direct gap is taken within one spin.", "HSE06's band edges were sought on its k-mesh, at points where the ground state's bands lie at or near their edges, and where its own levels pointed to a narrower gap. So a place that symmetry doesn't fix is usually taken from those bands, and is only rough.", "Spin–orbit coupling, which is left out, may change this gap.", "Coordinates of k are in the reciprocal axes of the conventional cell.", "The remaining notes are on the crystal's structure and ground state.", "r²SCAN can choose the wrong magnetic order, or give one to a crystal that really has none."], "caution": "The crystal's structure or ground state is in some doubt; see the notes after the results.", "values": {"band_gap_eV": 0.99, "gap_type": "indirect", "valence_top_at": "zone-boundary point k = (1, 0, 0)", "conduction_bottom_at": "near k = (1, 0.34, 0)", "least_direct_gap_eV": 1.05, "least_direct_gap_at": "near k = (1, 0.32, 0)", "band_gap_with_spin_orbit_eV": null}, "structure": {"cell": {"a": 8.879, "b": 4.937, "c": 7.528, "beta": 92.85}, "sites": [["Pd", "2a", 0, 0, 0], ["Pt", "4c", 0.1709, 0.4665, 0.6526], ["F", "2b", 0, 0.3018, 0.5], ["F", "4c", 0.0334, 0.6407, 0.8071], ["F", "4c", 0.165, 0.1168, 0.2006], ["F", "4c", 0.1689, 0.7992, 0.4988], ["F", "4c", 0.1699, 0.1541, 0.8053]], "relaxed_in": "r²SCAN", "starting_structure": "a calculated one, made by putting other elements into a structure from the Materials Project or the Crystallography Open Database and relaxing it with the learned potential PET-OMat"}, "ground_state": {"method": "r²SCAN", "program": "dft", "energy_above_hull_meV_per_atom": 79, "band_gap_eV": 0.19, "band_gap_with_spin_orbit_eV": 0.19, "magnetic_order": "ferromagnetic", "kind_of_order_is_decided_in_this_method": null}, "notes_on_the_results": {"notes": ["Both edges belong to the minority spin.", "HSE06 with spin–orbit coupling isn't set up here for magnets. The change that the coupling makes in r²SCAN would leave a gap of 0.99 eV, but what it does to this partly filled shell there needn't hold in HSE06.", "The remaining notes are on the crystal's structure and ground state.", "The crystal's relaxation began in space group P321 with 12 atoms in the primitive cell, and didn't keep that symmetry.", "Another kind of magnetic order may lie about as low."]}, "run_times": {"this_property": ["HSE06 single point with band energies (12 atoms, 50 k-points, bands at 6 k-points, spin-polarised): 2.2 min on 16 vCPUs (Intel Xeon).", "PBEsol+U single point (12 atoms, 18 k-points, spin-polarised): 22 s on 4 vCPUs (Intel Xeon).", "PBEsol+U single point (12 atoms, 18 k-points, spin-polarised): 5 s on 16 vCPUs (Intel Xeon).", "PBEsol+U search for the lowest filling of the orbitals (12 atoms, 18 k-points, spin-polarised, light settings): 42 s on 4 vCPUs (Intel Xeon).", "HSE06 single point with band energies (12 atoms, 50 k-points, bands at 6 k-points, spin-polarised): 4.1 min on 16 vCPUs (Intel Xeon).", "Together these used 1.8 vCPU-hours."]}}